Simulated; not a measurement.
{"formula": "Ba3V2Se8", "space_group": "R-3m", "property": "effective masses", "method": {"name": "r²SCAN+rVV10 without spin–orbit coupling or phonons, as the bare bands' conductivity masses, averaged over each edge's carriers at 300 K", "program": "The DFT code and BoltzTraP2 26.3.1", "known_error": "In our tests against HSE06 with spin–orbit coupling, r²SCAN's mean masses were 8% off for the electrons of 12 semiconductors and 13% off for the holes of nine, which were mostly too light."}, "notes": ["A carrier's mass is the harmonic mean over directions.", "The distance to the next band is the least at one k-point, among the states within 0.1 eV of the edge.", "Values are capped at 50 mₑ. A heavier mass is only rough, and the interpolation's noise can make it far too light.", "Coordinates of k are in the reciprocal axes of the conventional cell."], "caution": "The crystal's structure or ground state is in some doubt; see the notes after the results.", "structure": {"cell": {"a": 6.942, "c": 27.347}, "sites": [["Ba", "3a", 0, 0, 0], ["Ba", "6c", 0, 0, 0.2099], ["V", "6c", 0, 0, 0.4075], ["Se", "6c", 0, 0, 0.3251], ["Se", "18h", 0.1595, 0.8405, 0.1052]], "relaxed_in": "r²SCAN+rVV10", "starting_structure": "a calculated one from the Open Quantum Materials Database"}, "values": {"electron_mass_mₑ": 2.5, "electron_masses_by_direction_mₑ": {"in the ab plane": 2.5, "along c": 2.5}, "electron_density_of_states_mass_mₑ": 6.0, "effective_density_of_conduction_states_at_300_K_per_cm3": 3.7e+20, "conduction_bottom_at": "zone-boundary point k = (0.5, 0, 0.5)", "distance_to_the_next_conduction_band_eV": 0.11, "hole_mass_mₑ": 0.51, "hole_masses_by_direction_mₑ": {"in the ab plane": 0.34, "along c": "over 50"}, "hole_density_of_states_mass_mₑ": 1.2, "effective_density_of_valence_states_at_300_K_per_cm3": 3.3e+19, "valence_top_at": "Γ", "distance_to_the_next_valence_band_eV": 0.16}, "ground_state": {"method": "r²SCAN+rVV10", "program": "dft", "energy_above_hull_meV_per_atom": 14, "magnetic_order": "none"}, "notes_on_the_results": {"notes": ["Holes, whose edge lies at Γ: 0.34 mₑ in the ab plane and over 160 along c, with a harmonic mean of 0.51. Their density-of-states mass, with all bands and valleys, is 1.20 mₑ. At the edge's own wavevector, the next band lies 0.36 eV lower. Among the states within 0.1 eV of the edge, that vertical distance falls to about 0.16 eV.", "The remaining notes are on the crystal's structure and ground state.", "At its size, the gap in r²SCAN+rVV10 is typically 20 to 40% too narrow, by our tests, and can be under half the real one."]}, "run_times": {"this_property": ["r²SCAN+rVV10 single point with band energies, 6 runs (13 atoms, 108 k-points): from 9 s (bands at 28 k-points) to 48 s (bands at 320 k-points) on 16 vCPUs (AMD EPYC), summing to 2.3 min.", "r²SCAN+rVV10 single point with band energies (13 atoms, 108 k-points, bands at 2 k-points): 14 s on 4 vCPUs (AMD EPYC).", "BoltzTraP2, band interpolation and Boltzmann transport (13 atoms, 8 bands, 436 irreducible k-points): 16 s on 4 vCPUs (AMD EPYC).", "Together these used 39 vCPU-minutes."]}}